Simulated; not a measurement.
{"formula": "RaF2", "space_group": "Fm-3m", "property": "band gap under pressure", "method": {"name": "r²SCAN, from cells of slightly less and more volume with the shape and atoms relaxed, at 0 K", "program": "dft", "known_error": "In our tests of r²SCAN on nine mostly stiff crystals without moments, the gap's dE/d ln V was on average 1.0 eV from the measured one and its dE/dP 7 meV per GPa, though a soft crystal's error per GPa can be many times that."}, "notes": ["The slopes leave out spin–orbit coupling, which can change them.", "The remaining notes are on the crystal's structure and ground state.", "Nearly all the compounds of Ra from which the hull is built are copies of like elements' compounds, so a missing competing phase is likelier than usual.", "The gap of a halide in r²SCAN is typically 25 to 35% too narrow, by our tests.", "With spin–orbit coupling a gap in r²SCAN is usually too narrow, so it needn't be nearer the real one than the gap without."], "structure": {"cell": {"a": 6.391}, "sites": [["Ra", "4a", 0, 0, 0], ["F", "8c", 0.25, 0.25, 0.25]], "relaxed_in": "r²SCAN", "starting_structure": "a measured one from the Crystallography Open Database"}, "values": {"gap_slope_with_pressure_meV_per_GPa": 60.9, "gap_slope_with_log_volume_eV": -3.38, "least_direct_gap_slope_with_log_volume_eV": -4.3, "hydrostatic_bulk_modulus_GPa": 55.5}, "ground_state": {"method": "r²SCAN", "program": "dft", "energy_above_hull_meV_per_atom": 0, "band_gap_eV": 6.61, "band_gap_with_spin_orbit_eV": 6.42, "magnetic_order": "none"}, "notes_on_the_results": {"notes": ["With 2% less and more volume (steps of 0.02 in ln V), and the shape and atoms relaxed, the pressure changes by +1.16 and −1.06 GPa, which is a bulk modulus of 55.5 GPa.", "The r²SCAN gap changes by +67 meV when squeezed and by −68 meV when stretched, so dE/d ln V is −3.38 eV and dE/dP is 60.9 meV per GPa.", "The least direct gap changes by +86 meV when squeezed and by −86 meV when stretched, so its dE/d ln V is −4.30 eV and its dE/dP is 77.4 meV per GPa."]}, "run_times": {"this_property": ["r²SCAN relaxation in a fixed cell, 3 runs (3 atoms, 8×8×8 k-mesh, 1 step): 4 to 5 s each on 4 vCPUs (AMD EPYC), summing to 13 s.", "r²SCAN single point with band energies, 3 runs (3 atoms, 5×5×5 k-mesh, bands at 34 k-points): 3 s each on 4 vCPUs (AMD EPYC), summing to 9 s.", "Together these used 88 vCPU-seconds."]}}